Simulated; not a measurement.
{"formula": "RuBrCl2", "space_group": "Ama2", "property": "magnetocrystalline anisotropy and orbital moments", "method": {"name": "r²SCAN with spin–orbit coupling, by second variation with a local stand-in for r²SCAN's exchange–correlation kernel in the spins' response", "program": "dft", "known_error": "On 20 ferromagnetic metals in our tests, given their measured structures and orders, it had the measured easy direction for 15 and the anisotropy constant within a factor of two for 10, but another order can reverse its sign."}, "notes": ["These values belong to the calculated collinear order, which may well not be the real one, and another order would have others.", "The finest k-mesh has 1,728 points, with 110 empty bands and a smearing of 0.1 eV.", "An element's sites are numbered as they come in the structure.", "The remaining notes are on the crystal's structure and ground state.", "Without a U, r²SCAN+rVV10 can turn an insulating oxide or halide with moments into a metal.", "r²SCAN+rVV10 can give a metal moments that are too large, or that the real one lacks, and can choose the wrong order."], "values": {"anisotropy_constant_MJ_per_m3": null}, "structure": {"cell": {"a": 5.674, "b": 6.135, "c": 10.837}, "sites": [["Ru", "4a", 0, 0, 0], ["Br", "4b", 0.25, 0.1693, 0.1612], ["Cl", "4b", 0.25, 0.1564, 0.8487], ["Cl", "4b", 0.25, 0.1937, 0.4985]], "relaxed_in": "r²SCAN+rVV10", "starting_structure": "a calculated one from the Open Quantum Materials Database"}, "ground_state": {"method": "r²SCAN+rVV10", "program": "dft", "energy_above_hull_meV_per_atom": 9, "magnetic_order": "ferromagnetic"}, "notes_on_the_results": {"notes": ["None of the figures below is given as a value, since it is an oxide or a halide that comes out as a metal, which is often false and then spoils the anisotropy.", "Spin–orbit coupling is added to the collinear state by second variation. In r²SCAN the spin moments within atomic spheres are Ru 0.17 μB.", "The easiest direction comes out as a. Spins along b cost 0.46 meV per magnetic atom more, and along c, the hardest, 0.47. The barrier between the first two is K = 0.78 MJ/m³, to within about 0.10 from the k-points and their smearing.", "Orbital moments within atomic spheres, in second variation, with the spins along a and then along b, and positive where parallel to the atom's spin: Ru 0.076 and 0.005; Br 0.005 and 0.001; Cl1 0.002 and 0.000; Cl2 0.003 and 0.002 μB."]}, "run_times": {"this_property": ["r²SCAN single point with force-theorem magnetic anisotropy, 2 runs (8 atoms, 216 k-points, spin-polarised): 88 s and 4.8 min (1,728-point k-mesh for the non-self-consistent bands) on 16 vCPUs (Intel Xeon).", "pymatgen, Ewald sums of magnetic dipoles: 1 s on 4 vCPUs (Intel Xeon).", "Together these used 1.7 vCPU-hours."]}}